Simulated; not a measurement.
{"formula": "YPO4·2H2O", "space_group": "C2/c", "property": "Bader charges", "method": {"name": "r²SCAN+rVV10, with Bader's analysis of the density", "program": "our DFT code", "known_error": "In our tests on over 100 crystals, our DFT code's and VASP's mean charges of an element differed by 0.01 e in the median, and by about 0.3 e at most, in perchlorates, where our DFT code's match a calculation with all the electrons."}, "notes": ["Sites are numbered by element in the order of the structure's list, and are given only where an element's atoms differ by 0.05 e or more.", "A Bader charge is not an oxidation state: in a salt it's usually smaller, and in an alloy it also counts how the atoms share the space.", "Our own script averages the atoms' charges, and gives any maximum of the density on a bond between two like atoms of a non-metal or metalloid to those atoms.", "The remaining notes are on the crystal's structure and ground state.", "The gap in r²SCAN+rVV10 is typically 20 to 30% too narrow, by our tests."], "values": {"mean_charges_e": {"Y": 2.35, "H": 0.65, "P": 3.88, "O": -1.47}, "charges_of_unlike_sites_e": {"O1": -1.56, "O2": -1.3, "O3": -1.55}, "mean_basin_volumes_Å3": {"Y": 12.0, "H": 1.5, "P": 2.7, "O": 15.5}}, "structure": {"cell": {"a": 6.136, "b": 14.89, "c": 5.551, "beta": 116.04}, "sites": [["Y", "4e", 0, 0.1697, 0.25], ["H", "8f", 0.2478, 0.0847, 0.7638], ["H", "8f", 0.2484, 0.0013, 0.5868], ["P", "4e", 0, 0.6696, 0.25], ["O", "8f", 0.0871, 0.2719, 0.5806], ["O", "8f", 0.2213, 0.0666, 0.5821], ["O", "8f", 0.2243, 0.3873, 0.922]], "relaxed_in": "r²SCAN+rVV10", "starting_structure": "a calculated one from the Materials Project"}, "ground_state": {"method": "r²SCAN+rVV10", "program": "our DFT code", "energy_above_hull_meV_per_atom": 10, "magnetic_order": "none"}, "run_times": {"this_property": ["Our DFT code, r²SCAN+rVV10 single point with Bader charges (24 atoms, 192 k-points): 16 s on 16 vCPUs (AMD EPYC)."]}}